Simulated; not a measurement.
{"series": "Guests making the same hops into vacancies of amorphous W₄N, in which only the guest changes", "guest": "Ga", "host": "amorphous W₄N", "what": "One Ga atom on a site of W, hopping into a vacancy of that site's element beside it. A real glass needn't diffuse by vacancies, which can close up, above all when it's warm.", "method": "Plane-wave PAW DFT in our DFT code, in neutral cells at the host's own lattice, with a Gaussian smearing of 0.1 eV and no vibrational terms. r²SCAN relaxed the atoms to about 0.025 eV/Å, and ran climbing-image elastic bands to 0.06, at the one k-point (¼, ¼, ¼) and without the program's default test that a top has only one unstable direction. Its energies are single points with a search for lower electronic states, on a shifted 2×2×2 mesh, with a smooth cutoff centred on 510 eV, and are extrapolated to no smearing. PBEsol and RPBE have the same structures, scaled to the host's volume in that functional, with no relaxation or search of their own, so a very low barrier can come out negative. They start from r²SCAN's state, or for a foreign guest from V to Ni afresh, with a moment on it.", "search": "The learned potential PET-MAD-S 1.6 tried 24 random vacancies, each with up to three of its nearest like atoms. 24 stayed open at both ends of a hop with a barrier, and each took its easiest such hop. r²SCAN ran 12 of them for the host's own atom, and these are among those that it confirmed. So they aren't a fair sample of all its sites, and probably favour that atom over a guest. A guest starts from that atom's band. The potential also relaxed three bowed paths for it, and r²SCAN ran the lowest that went another way, if that was about as low. Other neighbours' hops, and the vacancy's way back round the guest, weren't tried.", "definitions": "The substitution energy is that of exchanging a host atom for the guest, with both elements as reservoirs. It and the binding count from any lower state to which the host relaxed once its atom was put back (host_settled_by_eV). A vacancy's formation energy is against its own element too. The binding is positive where the guest makes the vacancy cheaper to form. The barrier is the path's top over its start. The activation over the host's own atom is the guest's barrier, less that atom's on the same hop and less the binding. An element's reference is its crystal, relaxed in each functional: orthorhombic (α) Ga; body-centred cubic W. A rate is (kT/h) exp(−barrier/kT), with that prefactor assumed, for a guest that is already at the start. It ignores the hop back, and so is no rate of diffusion. Neighbours lie within 0.45 Å of the sum of the two covalent radii. Charges and volumes are Bader's, and are null where the program warned of unstable basins at or beside the guest, and for Be, whose charges proved erratic. Moments are Hirshfeld's, and in a host that is otherwise no magnet a small one on the cell alone may be an artefact. atoms_near lists those within 3.6 Å of the guest, by their x, y and z from it in Å. band is at the one k-point, and gives each image's distance of the guest from its start in Å, and its energy in eV. Of the other bands, an unfinished one was usually stopped as too high, so its top is no saddle, and one to no well ends under 0.05 eV below its top. band's_warnings are the program's own codes. estimated_change_at_a_relaxed_volume_eV comes from the pressures and the bulk modulus, and isn't included in any value.", "lab_check": "This sort of host hasn't been checked. In metallic glasses, changes between guests in the main method's mean activation over the host's own atom missed those in measured activation energies of diffusion by 105% of their size.", "known_errors": "Sites differ, and one guest's barriers in one host scatter by a median 60% of their mean. A missed path leaves a barrier too high. Twice as many bowed paths from another seed moved 48 barriers by a mean of 0.000 eV (0.0% of their mean size). Going from the one k-point to the mesh moved 1309 barriers of voids and vacancies by a mean of 0.05 eV (5% of their mean size), and a 3×3×3 mesh then moved 16 voids' barriers by a mean of 0.02 eV (1% of their mean size). VASP's r²SCAN, on the same structures, differed from 23 barriers by a mean of 0.005 eV (0.5% of their mean size). The test of a top's order left 13 voids' barriers unchanged, 12 of them in metallic glasses. Three more, in trial cells of nitrides, gave no comparison, as the repeat found a lower start. No larger cell was tried.", "the_host": {"cells": "3 periodic cells with no surface, chosen from four or five for a low energy and no strong Bragg peak, though so small a cell can be partly ordered or demixed. Learned potentials quenched them from the melt (NEP89, under 1 GPa, at about 200 and 600 K/ps; PET-MAD-S 1.6 at about 1000 K/ps), with springs to keep hot anions from pairing. The learned PET-MAD-S 1.6 annealed each briefly and kept whichever of 550 or more local disturbances, swaps of unlike atoms among them, lowered it, and r²SCAN relaxed it to about zero stress. Such a glass can still settle further, and a deposited film can be more porous, less pure or crystalline.", "atoms_in_a_cell": {"N": 20, "W": 80}, "in_r²SCAN_without_spin": {"density_g_cm3": 17.42, "one_cell's_rough_bulk_modulus_GPa": 300, "states_at_the_Fermi_level_per_eV_and_atom": 0.53, "mean_Bader_charges_e": {"N": -1.56, "W": 0.39}}}, "over_the_hops": {"on_W_sites": {"substitution_energy_eV": {"count": 4, "mean": {"r²SCAN": 0.03, "PBEsol": -0.01, "RPBE": 0.16}, "r²SCAN's_range": [-0.36, 0.95], "r²SCAN's_standard_error": 0.31, "methods'_agreement_beyond_0.05_eV": {"on_each_member's_sign": {"agree": 2, "disagree": 0, "too_close_to_tell": 2}, "on_each_pair's_order": {"agree": 5, "disagree": 0, "too_close_to_tell": 1}}}, "binding_to_the_vacancy_eV": {"count": 3, "mean": {"r²SCAN": 0.27, "PBEsol": 0.25, "RPBE": 0.27}, "r²SCAN's_range": [0.02, 0.43], "r²SCAN's_standard_error": 0.13, "methods'_agreement_beyond_0.05_eV": {"on_each_member's_sign": {"agree": 2, "disagree": 0, "too_close_to_tell": 1}, "on_each_pair's_order": {"agree": 2, "disagree": 0, "too_close_to_tell": 1}}}, "barrier_eV": {"count": 3, "mean": {"r²SCAN": 0.4, "PBEsol": 0.32, "RPBE": 0.33}, "r²SCAN's_range": [0.31, 0.58], "r²SCAN's_standard_error": 0.09, "methods'_agreement_beyond_0.05_eV": {"on_each_member's_sign": {"agree": 3, "disagree": 0}, "on_each_pair's_order": {"agree": 2, "disagree": 0, "too_close_to_tell": 1}}}, "activation_over_the_host's_own_atom_eV": {"count": 3, "mean": {"r²SCAN": -0.74, "PBEsol": -0.66, "RPBE": -0.74}, "r²SCAN's_range": [-0.93, -0.44], "r²SCAN's_standard_error": 0.15, "methods'_agreement_beyond_0.05_eV": {"on_each_member's_sign": {"agree": 3, "disagree": 0}, "on_each_pair's_order": {"agree": 3, "disagree": 0}}}}}, "hops": [{"hop": 1, "cell": 1, "between_sites_of": "W", "barrier_eV": {"r²SCAN": 0.58, "PBEsol": 0.52, "RPBE": 0.48}, "end_over_start_eV": {"r²SCAN": -0.35, "PBEsol": -0.35, "RPBE": -0.34}, "substitution_energy_eV": {"r²SCAN": -0.23, "PBEsol": -0.22, "RPBE": -0.03}, "binding_to_the_vacancy_eV": {"r²SCAN": 0.02, "PBEsol": 0.05, "RPBE": 0.06}, "activation_over_the_host's_own_atom_eV": {"r²SCAN": -0.93, "PBEsol": -0.89, "RPBE": -0.97}, "barrier_of_the_host's_own_atom_eV": {"r²SCAN": 1.49, "PBEsol": 1.36, "RPBE": 1.4}, "vacancy's_formation_energy_with_no_guest_eV": {"r²SCAN": 2.78, "PBEsol": 2.84, "RPBE": 2.61}, "log10_of_the_hop's_rate_per_s": {"100 °C": {"r²SCAN": 5.0, "PBEsol": 5.8, "RPBE": 6.4, "spread": 1.4}, "400 °C": {"r²SCAN": 8.8, "PBEsol": 9.2, "RPBE": 9.5, "spread": 0.7}}, "in_r²SCAN": {"with_no_vacancy": {"distance_from_the_site_Å": 0.1, "neighbours": {"W": {"count": 12, "shortest_Å": 2.58, "mean_Å": 2.79}}, "charge_e": -0.1, "volume_Å³": 12.6, "moment_μB": 0.0}, "at_the_start": {"neighbours": {"W": {"count": 10, "shortest_Å": 2.56, "mean_Å": 2.78}}, "charge_e": -0.09, "volume_Å³": 14.1, "moment_μB": 0.0, "atoms_near": "W -1.36 -1.63 1.42; W 1.58 1.39 -1.67; W -0.56 -0.22 -2.66; W 2.67 0.05 0.56; W 0.62 0.09 2.69; W -2.63 -0.39 -0.73; W -0.82 2.40 -1.10; W 1.13 2.42 1.08; W 1.96 -1.59 -1.56; W -0.60 -2.64 -1.30; W 1.82 -2.16 1.81"}, "at_the_top": {"neighbours": {"W": {"count": 8, "shortest_Å": 2.56, "mean_Å": 2.83}}, "charge_e": -0.01, "volume_Å³": 14.7, "moment_μB": 0.0, "atoms_near": "W -0.19 1.86 -1.75; W -0.72 -2.34 0.83; W 1.79 1.83 0.60; W 1.33 -0.59 2.22; W -2.05 -1.10 -1.30; W 2.13 0.71 -2.17; W 3.15 -0.58 -0.01; W 0.06 -0.89 -3.10; W -2.96 1.46 -0.46; W -0.68 3.19 0.75; W -3.19 -0.70 1.19; N 2.12 1.30 2.53; W -1.56 -0.73 3.13; W 0.12 1.74 3.12"}, "moving_most_across_the_top": "the guest", "at_the_end": {"neighbours": {"W": {"count": 11, "shortest_Å": 2.7, "mean_Å": 2.79}}, "charge_e": -0.22, "volume_Å³": 14.1, "moment_μB": 0.0}, "jump_Å": 2.22, "neighbours_left_behind": 5, "other_atoms_that_moved_over_1_Å": [], "band": [[0.0, 0.0], [0.0, 0.06], [0.5, 0.23], [1.1], [1.7, 0.07], [2.1, -0.38], [2.2, -0.49]], "moved_with_spin": false, "rise_in_the_cell's_pressure_from_start_to_top_GPa": -0.06, "estimated_change_at_a_relaxed_volume_eV": {"barrier": 0.0}}}, {"hop": 2, "cell": 1, "between_sites_of": "W", "barrier_eV": {"r²SCAN": 0.31, "PBEsol": 0.21, "RPBE": 0.29}, "end_over_start_eV": {"r²SCAN": -1.92, "PBEsol": -1.93, "RPBE": -1.85}, "substitution_energy_eV": {"r²SCAN": 0.95, "PBEsol": 0.92, "RPBE": 0.92}, "binding_to_the_vacancy_eV": {"r²SCAN": 0.43, "PBEsol": 0.32, "RPBE": 0.36}, "activation_over_the_host's_own_atom_eV": {"r²SCAN": -0.84, "PBEsol": -0.65, "RPBE": -0.7}, "barrier_of_the_host's_own_atom_eV": {"r²SCAN": 0.72, "PBEsol": 0.54, "RPBE": 0.64}, "vacancy's_formation_energy_with_no_guest_eV": {"r²SCAN": 2.78, "PBEsol": 2.98, "RPBE": 2.64}, "log10_of_the_hop's_rate_per_s": {"100 °C": {"r²SCAN": 8.7, "PBEsol": 10.1, "RPBE": 8.9, "spread": 1.4}, "400 °C": {"r²SCAN": 10.8, "PBEsol": 11.6, "RPBE": 11.0, "spread": 0.8}}, "in_r²SCAN": {"with_no_vacancy": {"distance_from_the_site_Å": 0.5, "neighbours": {"W": {"count": 8, "shortest_Å": 2.55, "mean_Å": 2.73}}, "charge_e": 0.04, "volume_Å³": 13.5, "moment_μB": 0.0}, "at_the_start": {"neighbours": {"N": {"count": 1, "shortest_Å": 2.34, "mean_Å": 2.34}, "W": {"count": 7, "shortest_Å": 2.54, "mean_Å": 2.72}}, "charge_e": 0.23, "volume_Å³": 13.8, "moment_μB": 0.0, "atoms_near": "N 0.65 -2.16 -0.61; N 1.40 0.93 -1.71; W -0.27 0.30 2.50; W -0.24 2.17 -1.39; W -1.48 -2.26 -0.22; W -2.17 0.03 -1.66; W 0.91 2.33 1.12; W 0.62 -2.25 1.57; W -2.16 1.76 0.80; W 0.40 -0.02 -3.27; N -2.38 0.37 2.35; N -3.47 0.20 -0.07; W -0.46 -2.29 -2.59; W 2.70 -2.17 -0.49"}, "at_the_top": {"neighbours": {"N": {"count": 2, "shortest_Å": 2.27, "mean_Å": 2.32}, "W": {"count": 8, "shortest_Å": 2.54, "mean_Å": 2.81}}, "charge_e": 0.3, "volume_Å³": 13.6, "moment_μB": 0.0, "atoms_near": "N 1.23 0.87 -1.69; N 0.42 -2.25 -0.60; W -0.45 0.26 2.49; W -0.38 2.15 -1.41; W 0.73 2.34 1.13; W -1.75 -2.08 -0.14; W -2.18 0.05 -1.79; W 0.41 -2.32 1.57; W -2.37 1.62 0.75; W 0.26 -0.08 -3.27; N -3.39 -0.15 -0.09; W 2.49 -2.26 -0.48; W -0.62 -2.35 -2.50; N -2.56 0.31 2.40; W 3.03 0.13 -1.83"}, "moving_most_across_the_top": "N, 3.4 Å from the guest", "at_the_end": {"neighbours": {"W": {"count": 12, "shortest_Å": 2.66, "mean_Å": 2.94}}, "charge_e": -0.06, "volume_Å³": 15.4, "moment_μB": 0.0}, "jump_Å": 2.76, "neighbours_left_behind": 5, "other_atoms_that_moved_over_1_Å": [], "band": [[0.0, 0.0], [0.2, 0.23], [0.4, 0.19], [0.9, 0.04], [1.4, -0.51], [2.0, -1.38], [2.5, -1.8], [2.7, -1.99], [2.8, -1.95], [2.8, -1.79], [2.8, -1.81]], "band's_warnings": ["neb_end_point"], "moved_with_spin": false, "rise_in_the_cell's_pressure_from_start_to_top_GPa": -0.49, "estimated_change_at_a_relaxed_volume_eV": {"barrier": -0.02}}}, {"hop": 3, "cell": 2, "between_sites_of": "W", "doubts": ["Some of these results are doubtful; see the notes after them."], "barrier_eV": {"r²SCAN": 0.31, "PBEsol": 0.23, "RPBE": 0.22}, "end_over_start_eV": {"r²SCAN": 0.3, "PBEsol": 0.24, "RPBE": 0.25}, "substitution_energy_eV": {"r²SCAN": -0.23, "PBEsol": -0.16, "RPBE": -0.02}, "binding_to_the_vacancy_eV": {"r²SCAN": 0.35, "PBEsol": 0.37, "RPBE": 0.4}, "activation_over_the_host's_own_atom_eV": {"r²SCAN": -0.44, "PBEsol": -0.44, "RPBE": -0.55}, "barrier_of_the_host's_own_atom_eV": {"r²SCAN": 0.39, "PBEsol": 0.3, "RPBE": 0.37}, "vacancy's_formation_energy_with_no_guest_eV": {"r²SCAN": 1.91, "PBEsol": 2.06, "RPBE": 1.84}, "log10_of_the_hop's_rate_per_s": {"100 °C": {"r²SCAN": 8.7, "PBEsol": 9.8, "RPBE": 10.0, "spread": 1.3}, "400 °C": {"r²SCAN": 10.8, "PBEsol": 11.4, "RPBE": 11.5, "spread": 0.7}}, "in_r²SCAN": {"with_no_vacancy": {"distance_from_the_site_Å": 0.1, "neighbours": {"W": {"count": 11, "shortest_Å": 2.58, "mean_Å": 2.82}}, "charge_e": -0.17, "volume_Å³": 14.1, "moment_μB": 0.0}, "at_the_start": {"neighbours": {"W": {"count": 10, "shortest_Å": 2.66, "mean_Å": 2.88}}, "charge_e": -0.11, "volume_Å³": 16.3, "moment_μB": 0.0, "atoms_near": "W 1.54 1.99 0.88; W 1.04 -0.69 2.46; W -1.29 -2.22 1.10; W -0.87 0.66 -2.58; W -0.14 -2.35 -1.53; W -2.59 -0.96 -0.85; W -0.67 2.66 -0.94; W 1.96 1.28 -1.74; W 1.54 -2.61 0.67; W 3.17 -0.28 0.43; N 2.84 -1.96 -0.72"}, "at_the_top": {"neighbours": {"W": {"count": 9, "shortest_Å": 2.69, "mean_Å": 2.94}}, "charge_e": 0.02, "volume_Å³": 16.0, "moment_μB": 0.0, "atoms_near": "W 2.24 1.50 0.02; W 1.76 -1.26 1.65; W -0.59 -2.66 0.29; W -0.02 2.15 -1.77; W -1.91 -1.39 -1.66; W -0.11 2.99 0.66; N -3.06 0.22 -0.70; W -2.46 1.98 0.27; W -1.46 1.12 2.63; W -2.94 -0.79 1.10; W 1.42 1.63 2.59; W -0.22 0.24 -3.44"}, "moving_most_across_the_top": "the guest", "at_the_end": {"neighbours": {"W": {"count": 10, "shortest_Å": 2.71, "mean_Å": 2.91}}, "charge_e": -0.01, "volume_Å³": 15.7, "moment_μB": 0.0}, "jump_Å": 1.5, "neighbours_left_behind": 5, "other_atoms_that_moved_over_1_Å": [], "band": [[0.0, 0.0], [0.3, 0.05], [0.6, 0.18], [0.9, 0.28], [1.1, 0.31], [1.4, 0.3], [1.5, 0.29]], "moved_with_spin": false, "rise_in_the_cell's_pressure_from_start_to_top_GPa": -0.1, "estimated_change_at_a_relaxed_volume_eV": {"barrier": -0.01}}, "notes_on_the_results": {"doubts": ["The end lies under 0.05 eV below the top, on the band or in the single points, so the guest may fall straight back."]}}, {"hop": 4, "cell": 3, "between_sites_of": "W", "no_barrier": "From both sites the guest relaxed to within 1 Å of one place, so it makes no hop between them.", "no_binding": "Beside the vacancy the guest led to an arrangement that is lower for the host's own atom too, and that gain would count as binding.", "substitution_energy_eV": {"r²SCAN": -0.36, "PBEsol": -0.58, "RPBE": -0.22}, "barrier_of_the_host's_own_atom_eV": {"r²SCAN": 0.61, "PBEsol": 0.49, "RPBE": 0.56}, "vacancy's_formation_energy_with_no_guest_eV": {"r²SCAN": 2.11, "PBEsol": 2.2, "RPBE": 1.99}, "in_r²SCAN": {"with_no_vacancy": {"distance_from_the_site_Å": 0.6, "neighbours": {"N": {"count": 1, "shortest_Å": 2.33, "mean_Å": 2.33}, "W": {"count": 8, "shortest_Å": 2.57, "mean_Å": 2.76}}, "charge_e": -0.19, "volume_Å³": 15.4, "moment_μB": 0.0}, "at_the_start": {"neighbours": {"W": {"count": 7, "shortest_Å": 2.64, "mean_Å": 2.95}}, "charge_e": -0.13, "volume_Å³": 18.6, "moment_μB": 0.0, "atoms_near": "W -1.43 -0.13 2.22; W 0.66 -0.73 -2.49; W 2.02 1.85 -0.86; N 2.34 -1.43 1.16; W 1.18 1.92 1.95; W 0.63 -2.63 1.35; W -1.67 -1.86 -2.04; W 2.90 -1.05 -0.97; W -2.58 -2.01 0.50; W -1.44 2.70 1.54; W 3.22 0.42 1.20; N -1.81 2.20 -1.96; N 0.58 3.26 -1.05"}}}], "run_times": ["r²SCAN relaxations and elastic bands in our DFT code, for a hop into a vacancy, 3 runs (99 atoms): 30 to 52 s each on one H200.", "searches for lower electronic states, and single points in r²SCAN, PBEsol and RPBE, in our DFT code, 7 runs (99 to 100 atoms): 28 to 94 s each on one H200.", "a search for paths on the learned potential PET-MAD-S 1.6, 4 runs (99 atoms): 96 to 540 s each on 4 vCPUs (AMD EPYC).", "r²SCAN relaxations and elastic bands in our DFT code, for a hop into a vacancy, 5 runs (99 atoms): 22 to 36 s each on one H100.", "searches for lower electronic states, and single points in r²SCAN, PBEsol and RPBE, in our DFT code, 8 runs (99 to 100 atoms): 31 to 92 s each on one H100.", "r²SCAN relaxations in our DFT code, of a guest on the host's site, 4 runs (100 atoms): 127 to 254 s each on 8 vCPUs (AMD EPYC, Intel Xeon).", "r²SCAN relaxation of an element's crystal in our DFT code, 2 runs (1 to 4 atoms): 9 to 23 s each on 8 vCPUs (AMD EPYC).", "PBEsol relaxation of an element's crystal in our DFT code, 2 runs (1 to 4 atoms): 7 to 18 s each on 8 vCPUs (AMD EPYC).", "RPBE relaxation of an element's crystal in our DFT code, 2 runs (1 to 4 atoms): 8 to 18 s each on 8 vCPUs (AMD EPYC)."]}